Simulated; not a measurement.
{"formula": "Rb3MnNp2Te6", "space_group": "C2/m", "property": "orbital make-up of the electronic states", "method": {"name": "r²SCAN+rVV10, with Löwdin's projections of the states", "program": "our DFT code", "known_error": "In our tests on 61 crystals, our DFT code and VASP agreed within 0.05 eV on a centre and 1 point on a share nine times in ten, but another choice of orbitals often changes a share by 10 to 60% of itself, and typically moves a centre by 0.1 eV, or by 0.3 for an early metal's d and 0.7 for a metal's p."}, "notes": ["Our DFT code projects the states on free atoms' orbitals, made orthogonal by Löwdin's method, and our own script averages over energy, so counts and shares are approximate.", "A shell's centre is the mean energy of the middle 80% of its filled states, over all its element's atoms, and its marks are the means around their 10% and 90% points. Its count includes its share of the bonds, so a formally empty shell has one too.", "Energies are from the Fermi level, and states are counted down to −12 eV, or −17 for Rb 4p, Np 6d, Te 5s and Te 5p. A shell may have gaps between its marks, so its centre is a mean and needn't be a level. Weight in a distant band can pull a mark far out, and the centre too.", "In reality the 5f states of Np are much changed by spin–orbit coupling and by correlation, which are left out, so their figures are only a rough guide.", "Densities of states are of both spins, and are converged to about 5%, except beside narrow peaks and in dips. Those at the Fermi level are averaged over about 0.1 eV, so beside a steep edge they take in its tail.", "The empty d shell of Rb isn't projected on, though those of Ca, Sr and Ba are. So the other atoms' figures take in part of that weight, and can read up to about a fifth higher than they would beside one of those three.", "The rest of the states lies in shells that aren't named, such as most elements' outer s, or in no orbital, as between the atoms. Most metals' empty p shells aren't projected on, so their neighbours' counts and shares take in part of that weight.", "The d shell of Np is wide enough to take in part of the neighbours' states, so its weight in the filled states and at the Fermi level can be too high.", "These states are calculated without spin–orbit coupling, which would split Rb 4p and Te 5p.", "The remaining notes are on the crystal's structure and ground state.", "A partly filled 5f shell has several states in r²SCAN, and a calculation can end in one that is up to 0.1 eV per atom above the lowest, with another gap and another ranking of the magnetic orders. In our tests, r²SCAN's volumes for metals with moments on uranium, plutonium or americium ran from 6% too small to 15% too large.", "The ground state's moments on neptunium are the spins alone, without the orbital moments that spin–orbit coupling brings. The real moments on neptunium, and their order, may be quite different, and in many such metals they vanish.", "r²SCAN+rVV10 can give a metal moments that are too large, or that the real one lacks, and can choose the wrong order."], "caution": "The crystal's structure or ground state is in some doubt; see the notes after the results.", "structure": {"cell": {"a": 7.767, "b": 13.463, "c": 8.796, "beta": 107.2}, "sites": [["Rb", "2a", 0, 0, 0], ["Rb", "4g", 0, 0.3296, 0], ["Mn", "2d", 0, 0.5, 0.5], ["Np", "4h", 0, 0.1661, 0.5], ["Te", "4i", 0.2453, 0, 0.6992], ["Te", "8j", 0.2257, 0.3397, 0.6967]], "relaxed_in": "r²SCAN+rVV10", "starting_structure": "a calculated one from the Alexandria database"}, "values": {"filled_shells": {"Rb 4p": {"electrons_per_atom": 6.0, "centre_eV": -11.61, "lower_mark_eV": -11.8, "upper_mark_eV": -11.2}, "Mn 3d": {"electrons_per_atom": 5.3, "centre_eV": -3.44, "lower_mark_eV": -3.8, "upper_mark_eV": -1.7}, "Np 6d": {"electrons_per_atom": 2.1, "centre_eV": null, "lower_mark_eV": null, "upper_mark_eV": -1.3}, "Np 5f": {"electrons_per_atom": 4.1, "centre_eV": -0.9, "lower_mark_eV": -1.7, "upper_mark_eV": -0.4}, "Te 5s": {"electrons_per_atom": 1.7, "centre_eV": -10.42, "lower_mark_eV": -11.2, "upper_mark_eV": -9.6}, "Te 5p": {"electrons_per_atom": 4.7, "centre_eV": -2.04, "lower_mark_eV": -3.4, "upper_mark_eV": -0.9}}, "states_at_the_fermi_level_per_eV_per_atom": 0.23, "mean_states_per_eV_per_atom_in_ranges_from_the_fermi_level": {"−1.5 to 0 eV": 0.89, "−0.3 to 0 eV": 0.38, "0 to 0.3 eV": 0.24, "0 to 1.5 eV": 0.36}, "shares_at_the_fermi_level_percent": {"Te 5p": 49, "Np 5f": 41, "Np 6d": 4, "Mn 3d": 3, "Te 5s": 1, "the rest": 3}, "states_at_the_fermi_level_per_eV_per_atom_of_its_element": {"Mn 3d": 0.071, "Np 6d": 0.054, "Np 5f": 0.56, "Te 5s": 0.003, "Te 5p": 0.22}}, "ground_state": {"method": "r²SCAN+rVV10", "program": "our DFT code", "energy_above_hull_meV_per_atom": 59, "magnetic_order": "ferromagnetic", "kind_of_order_is_decided_in_this_method": false}, "notes_on_the_results": {"notes": ["Part of Np 6d lies far down, among the s bands, which pull its lower mark down to −10.4 eV, and can pull its centre too, which comes out at −3.24 eV, so neither is given as a value.", "Within 1.5 eV of the Fermi level the density of states, per eV and atom and averaged over about 0.1 eV, is highest (1.84) at +1.30 eV. It stays above half of that from +1.18 to +1.43 eV. Unaveraged, it is under 0.002, as in a gap or a very light band, from about +0.47 to +1.22 eV.", "The remaining notes are on the crystal's structure and ground state.", "The magnetic order is undecided, since the lowest states are too close to rank with confidence.", "The ground state's Fermi level lies about 0.5 eV below a gap of about 0.8 eV, with 1 hole between them for every 12 atoms. DFT can miss strong correlation in the 5f bands of neptunium, so the real states at the Fermi level may be quite different."]}, "run_times": {"this_property": ["Our DFT code, r²SCAN+rVV10 single point with density of states (12 atoms, 180 k-points, 800-point k-mesh for the density of states, spin-polarised): 5.3 min on 16 vCPUs (Intel Xeon)."]}}